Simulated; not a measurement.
{"material": "amorphous SiO₂/largely crystalline HfO₂ with an oxide layer of 75% Mo and 25% Te", "family": "dipole layers between amorphous silica and largely crystalline hafnia", "design": {"dopant": "Te", "codopant": "Mo", "share": 75}, "added_cations_1e14_per_cm2": {"Mo": 5.44, "Te": 1.81}, "method": "Learned potentials made this structure. NEP89 quenched the two films, and PET-MAD relaxed them, and then, with every mass set to 25 u, melted the middle of the stack at 5000 K, held it at 3200 K for 4.5 ps, cooled it to 1400 K in 9 ps and then to 100 K, and relaxed it. r²SCAN at 500 eV (PAW, Γ point, dipole correction) then relaxed it for up to 12 steps, towards 0.12 eV/Å. Atoms tagged 0 stayed where the potentials put them, and those tagged 2 moved as one body. The undoped stacks' and crystalline oxides' values were calculated beforehand in the DFT code, with the same PAW files. A threshold shift is the vacuum step of a blank, which is the same stack with a layer of HfO₂, less this stack's.", "check_against_measurements": "This method missed its check: for six elements, differences between mean shifts were 0.32 V off, where 0.25 was allowed and predicting no change gives 0.44. That supports a large change's direction, and not its size. The other quantities are unchecked. No measured shift was compared for Mo. No measured shift was compared for Te.", "limits": "There is no silicon channel, gate metal or fixed charge, and the layer was put at the interface by hand. The potentials have no explicit long-range electrostatics. PET-MAD's energies favour large dipoles more than r²SCAN's do, so it probably exaggerates differences between layers. The slab's free faces can set its gap. The melt's height is fixed by an assumed volume for each oxide, which the added thickness mostly repeats.", "note": "This is one small glass. Its step scatters from glass to glass by 0.6 to 1.2 V, depending on the layer, so only the mean of many is a prediction. A state's shares are as the DFT code divides it among the atoms, and another division would give other shares.", "zero_of_the_shifts": "The blank only adds HfO₂ to HfO₂, which should shift nothing, yet its vacuum step lies 0.26 ± 0.05 V from that of the stack with no layer, for an unknown cause. So the zero of these shifts is unsure by about that much, and those from the blank were mostly more negative than the measured ones.", "threshold_shift_of_all_cells_V": {"mean": -0.479, "standard_error": 0.072, "cells": 123, "mean_from_the_stack_with_no_layer": -0.195}, "r2SCAN": {"vacuum_step_hafnia_less_silica_eV": -0.575, "slab_gap_eV": 1.504, "highest_filled_state_shares": {"O": 0.95, "Si": 0.0, "Hf": 0.04, "Mo": 0.0, "Te": 0.0}, "lowest_empty_state_shares": {"O": 0.38, "Si": 0.01, "Hf": 0.01, "Mo": 0.6, "Te": 0.0}, "threshold_shift_V": -0.814, "largest_force_left_eV_per_angstrom": 0.091, "dopants": {"Mo": {"effective_coordination_number": 4.43, "oxygen_bond_angstrom": 1.827, "share_of_its_oxygens_on_Si": 0.22, "share_of_its_oxygens_on_Hf": 0.37}, "Te": {"effective_coordination_number": 3.4, "oxygen_bond_angstrom": 1.899, "share_of_its_oxygens_on_Si": 0.43, "share_of_its_oxygens_on_Hf": 0.29}}, "Si_O_Si_bridges": 42, "oxygens_on_one_Si": 12, "O_O_bonds": 0}, "structure_from_the_learned_potentials": {"cell_angstrom": [10.5, 10.5, 31.0], "elements": "O O O Si O O Si Si O O O O O O Si O O Si Si O O O Si O O Si Si Si Si O O O Si Si O O O O O O O O O Si O Si O O O O O O Si Si Si O Si O Si O Si O O Si O Si Si O O O O O O O Hf O O O Hf O O O Hf O O O O Hf Hf Hf O Hf Hf Hf O Hf Hf O Hf O Hf Hf O O O Hf Hf O O O O O Hf O O O Hf O O O Hf Hf O Hf O Hf Hf O O O O O O O O O Hf O O O O O O O O Mo O O O O Mo O Mo Te O O O O O O Mo Mo O O O Te O O O O Mo O O O", "tags": "001010111011001110000110000011110101011110001100110011000111111100001100212122211211121222112121112111212212211112122212222121111112221122221212111111111111111111111111111111", "positions_angstrom": [[1.993, 1.491, 9.068], [4.124, 2.274, 7.671], [0.824, 0.527, 11.28], [9.264, 4.665, 6.147], [8.715, 9.197, 10.587], [5.684, 2.677, 5.64], [4.468, 9.576, 9.63], [4.426, 3.304, 11.16], [7.776, 0.988, 10.234], [8.797, 4.752, 7.702], [7.221, 2.874, 17.197], [0.9, 5.704, 9.798], [2.145, 7.383, 8.131], [10.11, 0.345, 8.824], [6.718, 5.064, 11.039], [8.512, 10.331, 13.022], [3.34, 3.541, 9.985], [0.971, 0.713, 8.061], [4.201, 2.12, 6.065], [4.209, 0.537, 5.703], [8.827, 8.846, 6.156], [2.539, 5.344, 11.909], [8.658, 10.369, 9.438], [0.707, 1.694, 6.778], [6.186, 9.282, 6.136], [2.077, 8.446, 6.899], [9.853, 7.606, 6.466], [4.667, 9.713, 6.524], [6.322, 1.202, 10.87], [4.363, 7.27, 12.422], [8.033, 4.486, 11.784], [6.795, 4.754, 9.439], [0.854, 7.152, 9.096], [9.213, 3.443, 11.365], [7.365, 2.613, 7.77], [6.739, 6.634, 11.23], [4.688, 10.034, 8.113], [5.249, 0.072, 10.604], [8.793, 7.786, 12.965], [0.874, 8.242, 10.329], [3.804, 2.506, 12.427], [10.065, 7.369, 8.093], [2.804, 2.816, 5.492], [7.881, 3.848, 8.688], [5.612, 2.527, 10.34], [7.976, 1.324, 13.179], [1.689, 9.894, 7.503], [1.978, 3.761, 7.769], [0.287, 3.826, 11.496], [6.532, 8.898, 12.175], [3.549, 8.567, 6.223], [7.71, 10.076, 8.16], [3.242, 6.279, 13.062], [1.021, 5.252, 11.346], [2.926, 2.761, 8.638], [8.186, 3.61, 5.474], [1.425, 3.113, 6.384], [5.037, 8.119, 10.027], [6.343, 7.205, 16.842], [7.723, 1.74, 14.736], [5.616, 7.738, 11.501], [9.064, 2.269, 12.468], [6.514, 1.425, 12.473], [8.169, 9.008, 12.145], [9.304, 6.249, 5.73], [7.235, 2.443, 6.148], [7.643, 9.903, 6.549], [7.726, 0.898, 5.858], [8.928, 3.225, 9.786], [2.105, 7.053, 13.876], [0.268, 4.088, 5.813], [0.856, 7.983, 5.915], [8.33, 4.844, 25.474], [9.5, 8.387, 21.838], [1.786, 3.091, 25.098], [6.768, 5.491, 14.086], [8.328, 1.344, 25.469], [0.315, 10.092, 23.712], [9.701, 8.341, 23.999], [1.776, 1.372, 21.482], [4.373, 4.493, 17.816], [0.313, 3.093, 23.71], [5.464, 8.457, 20.042], [1.81, 1.193, 14.814], [0.474, 1.183, 17.626], [3.038, 10.099, 23.514], [4.248, 8.394, 21.878], [1.787, 10.092, 25.1], [1.787, 6.59, 25.094], [7.038, 6.591, 25.102], [1.587, 4.629, 20.942], [2.996, 3.12, 21.348], [4.453, 8.344, 23.996], [2.91, 10.061, 21.374], [3.081, 8.344, 25.466], [8.179, 10.096, 21.36], [8.205, 6.638, 21.397], [1.433, 6.703, 19.724], [7.034, 3.091, 25.098], [9.659, 10.204, 19.968], [8.52, 2.929, 21.396], [0.546, 1.224, 19.881], [0.638, 1.342, 25.526], [5.57, 3.444, 15.456], [3.081, 4.841, 25.464], [9.701, 1.342, 23.998], [3.525, 1.119, 13.788], [5.89, 8.345, 25.526], [5.563, 3.09, 23.708], [7.072, 1.33, 21.83], [6.995, 8.289, 21.385], [9.012, 4.732, 18.677], [7.131, 4.548, 18.703], [3.039, 6.593, 23.51], [2.616, 2.853, 16.624], [5.565, 6.593, 23.712], [4.448, 1.341, 23.998], [0.64, 4.844, 25.524], [9.171, 4.828, 21.864], [8.289, 10.092, 23.515], [7.036, 10.092, 25.098], [9.699, 4.842, 23.999], [8.331, 8.342, 25.472], [5.733, 1.318, 20.369], [0.64, 8.339, 25.525], [2.947, 6.581, 21.238], [0.338, 8.421, 20.195], [4.379, 10.191, 19.962], [2.276, 2.538, 19.248], [9.598, 1.3, 21.845], [9.707, 9.707, 15.5], [8.287, 6.592, 23.516], [0.315, 6.591, 23.704], [5.889, 4.842, 25.523], [4.289, 1.371, 21.883], [7.174, 2.879, 19.867], [4.452, 4.842, 23.994], [5.887, 1.341, 25.525], [3.034, 3.087, 23.511], [3.08, 1.343, 25.474], [4.171, 6.97, 19.798], [8.285, 3.095, 23.514], [1.727, 8.332, 21.642], [5.567, 10.093, 23.706], [5.267, 4.607, 11.637], [3.756, 2.932, 18.162], [0.64, 8.969, 12.913], [5.094, 6.994, 15.819], [7.603, 7.908, 15.995], [2.927, 9.659, 10.075], [5.508, 5.206, 15.141], [6.874, 5.756, 20.225], [0.235, 5.068, 19.571], [0.887, 2.214, 16.15], [6.873, 10.251, 19.809], [3.977, 5.246, 14.112], [9.601, 6.703, 19.941], [10.186, 3.104, 20.085], [7.338, 0.196, 16.868], [3.051, 10.087, 12.677], [6.471, 1.704, 16.145], [1.665, 9.604, 11.462], [9.547, 8.654, 17.986], [3.992, 4.851, 21.9], [4.54, 3.008, 19.938], [0.068, 7.368, 13.741], [5.044, 0.964, 15.094], [6.222, 8.025, 18.179], [1.655, 9.969, 19.711], [4.973, 1.679, 17.681], [8.598, 9.287, 16.703], [0.08, 6.199, 12.263], [6.704, 5.59, 16.929], [0.982, 4.743, 18.101]]}, "structure_after_r2SCAN": {"cell_angstrom": [10.5, 10.5, 31.0], "elements": "O O O Si O O Si Si O O O O O O Si O O Si Si O O O Si O O Si Si Si Si O O O Si Si O O O O O O O O O Si O Si O O O O O O Si Si Si O Si O Si O Si O O Si O Si Si O O O O O O O Hf O O O Hf O O O Hf O O O O Hf Hf Hf O Hf Hf Hf O Hf Hf O Hf O Hf Hf O O O Hf Hf O O O O O Hf O O O Hf O O O Hf Hf O Hf O Hf Hf O O O O O O O O O Hf O O O O O O O O Mo O O O O Mo O Mo Te O O O O O O Mo Mo O O O Te O O O O Mo O O O", "tags": "001010111011001110000110000011110101011110001100110011000111111100001100212122211211121222112121112111212212211112122212222121111112221122221212111111111111111111111111111111", "positions_angstrom": [[1.993, 1.491, 9.068], [4.124, 2.274, 7.671], [0.886, 0.54, 11.238], [9.264, 4.665, 6.147], [8.719, 9.182, 10.555], [5.684, 2.677, 5.64], [4.495, 9.57, 9.632], [4.465, 3.305, 11.14], [7.802, 0.994, 10.211], [8.797, 4.752, 7.702], [7.523, 2.952, 17.015], [0.917, 5.711, 9.806], [2.145, 7.383, 8.131], [10.11, 0.345, 8.824], [6.758, 5.057, 11.052], [8.562, 10.298, 12.99], [3.367, 3.543, 9.976], [0.971, 0.713, 8.061], [4.201, 2.12, 6.065], [4.209, 0.537, 5.703], [8.827, 8.846, 6.156], [2.576, 5.348, 11.916], [8.666, 10.364, 9.427], [0.707, 1.694, 6.778], [6.186, 9.282, 6.136], [2.077, 8.446, 6.899], [9.853, 7.606, 6.466], [4.667, 9.713, 6.524], [6.351, 1.206, 10.847], [4.41, 7.258, 12.42], [8.073, 4.454, 11.78], [6.811, 4.758, 9.449], [0.854, 7.152, 9.096], [9.268, 3.437, 11.323], [7.365, 2.613, 7.77], [6.784, 6.629, 11.228], [4.688, 10.034, 8.113], [5.272, 0.078, 10.594], [8.84, 7.751, 12.901], [0.888, 8.242, 10.327], [3.857, 2.496, 12.404], [10.065, 7.369, 8.093], [2.804, 2.816, 5.492], [7.881, 3.848, 8.688], [5.646, 2.531, 10.316], [8.063, 1.304, 13.099], [1.689, 9.894, 7.503], [1.978, 3.761, 7.769], [0.338, 3.823, 11.473], [6.562, 8.89, 12.176], [3.549, 8.567, 6.223], [7.71, 10.076, 8.16], [3.268, 6.299, 13.066], [1.058, 5.256, 11.35], [2.926, 2.761, 8.638], [8.186, 3.61, 5.474], [1.425, 3.113, 6.384], [5.081, 8.119, 10.024], [6.616, 7.262, 16.678], [7.894, 1.791, 14.635], [5.656, 7.728, 11.496], [9.152, 2.213, 12.358], [6.579, 1.42, 12.442], [8.199, 8.985, 12.117], [9.304, 6.249, 5.73], [7.235, 2.443, 6.148], [7.643, 9.903, 6.549], [7.726, 0.898, 5.858], [8.962, 3.234, 9.751], [2.124, 7.134, 13.804], [0.268, 4.088, 5.813], [0.856, 7.983, 5.915], [8.84, 4.965, 25.272], [10.008, 8.483, 21.636], [2.296, 3.212, 24.896], [6.691, 5.58, 13.988], [8.838, 1.465, 25.268], [0.824, 10.213, 23.511], [10.211, 8.462, 23.797], [2.278, 1.503, 21.307], [4.482, 4.667, 17.5], [0.822, 3.214, 23.509], [5.955, 8.599, 19.87], [1.914, 1.201, 14.718], [0.805, 1.309, 17.539], [3.547, 10.22, 23.313], [4.765, 8.521, 21.663], [2.296, 10.213, 24.898], [2.297, 6.711, 24.892], [7.547, 6.712, 24.9], [2.109, 4.767, 20.757], [3.493, 3.26, 21.175], [4.962, 8.465, 23.794], [3.411, 10.203, 21.18], [3.591, 8.465, 25.264], [8.662, 10.202, 21.157], [8.721, 6.744, 21.203], [1.967, 6.817, 19.505], [7.543, 3.212, 24.897], [10.134, 10.272, 19.769], [9.006, 3.059, 21.209], [0.974, 1.332, 19.76], [1.148, 1.464, 25.324], [5.733, 3.497, 15.384], [3.591, 4.962, 25.262], [10.21, 1.463, 23.797], [3.656, 1.094, 13.753], [6.399, 8.466, 25.324], [6.072, 3.212, 23.506], [7.565, 1.454, 21.603], [7.511, 8.402, 21.165], [9.559, 4.855, 18.36], [7.695, 4.647, 18.48], [3.549, 6.714, 23.308], [2.976, 2.773, 16.417], [6.075, 6.714, 23.51], [4.958, 1.462, 23.797], [1.15, 4.966, 25.322], [9.664, 4.947, 21.674], [8.798, 10.213, 23.313], [7.546, 10.213, 24.896], [10.208, 4.963, 23.797], [8.841, 8.463, 25.27], [6.22, 1.468, 20.139], [1.15, 8.46, 25.323], [3.48, 6.689, 21.025], [0.866, 8.515, 20.029], [4.864, 10.32, 19.76], [2.671, 2.674, 19.07], [10.098, 1.422, 21.609], [9.756, 9.89, 15.541], [8.797, 6.713, 23.314], [0.825, 6.712, 23.502], [6.398, 4.963, 25.321], [4.799, 1.518, 21.66], [7.684, 3.01, 19.658], [4.962, 4.963, 23.792], [6.396, 1.462, 25.323], [3.544, 3.208, 23.309], [3.589, 1.464, 25.272], [4.715, 7.077, 19.585], [8.794, 3.216, 23.312], [2.252, 8.443, 21.448], [6.077, 10.214, 23.504], [5.303, 4.6, 11.639], [4.081, 3.071, 17.979], [0.631, 9.008, 12.892], [5.253, 7.072, 15.824], [7.84, 7.902, 15.734], [2.957, 9.644, 10.064], [5.532, 5.258, 15.14], [7.432, 5.869, 19.984], [0.756, 5.182, 19.354], [1.176, 2.326, 16.064], [7.358, 10.382, 19.6], [3.95, 5.298, 14.176], [10.138, 6.769, 19.755], [10.675, 3.268, 19.907], [7.424, 0.251, 16.776], [3.105, 10.066, 12.652], [6.671, 1.759, 16.052], [1.699, 9.608, 11.458], [9.67, 8.624, 17.885], [4.523, 4.97, 21.694], [4.996, 3.185, 19.683], [0.095, 7.4, 13.71], [5.23, 1.024, 14.997], [6.719, 8.218, 17.939], [2.129, 10.108, 19.551], [5.288, 1.761, 17.556], [8.663, 9.28, 16.675], [0.118, 6.168, 12.298], [6.944, 5.656, 16.81], [1.524, 4.87, 17.893]]}, "run_times": ["melt and quench of 2 cells with the learned potential PET-MAD, 64 runs (174 atoms): 2,649 to 7,517 s each on 4 vCPUs (AMD EPYC, Intel Xeon).", "r²SCAN relaxation, 128 runs (174 atoms): 119 to 996 s each on 16 vCPUs (AMD EPYC, Intel Xeon).", "HSE06 single point, 4 runs (174 atoms): 611 to 1,104 s each on 16 vCPUs (AMD EPYC, Intel Xeon)."]}